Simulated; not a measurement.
{"formula": "Mg3N2", "space_group": "R-3c", "property": "Seebeck coefficient against doping and temperature", "of": {"carriers": "holes"}, "method": {"name": "Boltzmann equation at a constant relaxation time, on HSE06's bands with spin–orbit coupling, as our own script fitted them to its levels and r²SCAN's", "program": "The DFT code and BoltzTraP2 26.3.1", "known_error": "In our only tests with gaps over 1 eV in r²SCAN, on three oxides and TiCoSb, whose gaps reach 2.2 eV, it fell short of all 14 measured coefficients, typically by a third."}, "notes": ["BoltzTraP2 interpolated the bands from 154 k-points that symmetry leaves distinct, and misses further points near the edges by about 2 meV.", "Each mass is that of one parabolic band with as many holes and the same conductivity or Seebeck coefficient.", "The values without an axis are for grains of all orientations side by side.", "While one sign of carrier conducts, the coefficient depends on how the relaxation time changes with energy, and not on its length. The second set of values has scattering in proportion to the density of states, which in doped crystals missed measurements by more, nearly always falling short, and sometimes had the wrong sign.", "Doping only moves the Fermi level in the static crystal's bands, which is crude at 10²¹ per cm³. Phonon drag and polarons are left out, and whether the crystal can be so doped or so heated isn't calculated.", "The remaining notes are on the crystal's structure and ground state.", "The gap in r²SCAN is typically 20 to 30% too narrow, by our tests."], "caution": "The crystal's structure or ground state is in some doubt; see the notes after the results.", "structure": {"cell": {"a": 5.386, "c": 14.277}, "sites": [["Mg", "18e", 0.2988, 0, 0.25], ["N", "12c", 0, 0, 0.1449]], "relaxed_in": "r²SCAN", "starting_structure": "a calculated one from the Alexandria database"}, "values": {"net_doping_per_cm3": [1e+18, 1e+19, 1e+20, 1e+21], "seebeck_coefficient_microvolt_per_K": {"300 K": [551, 355, 178, 89], "600 K": [697, 500, 309, 158], "900 K": [790, 592, 396, 218]}, "seebeck_coefficient_with_scattering_by_density_of_states_microvolt_per_K": {"300 K": [472, 277, 101, 1], "600 K": [590, 392, 200, 43], "900 K": [674, 476, 280, 100]}, "seebeck_coefficient_by_axis_microvolt_per_K": {"a": {"300 K": [590, 395, 219, 142], "600 K": [784, 587, 395, 233], "900 K": [870, 672, 475, 287]}, "c": {"300 K": [545, 349, 171, 73], "600 K": [674, 476, 284, 126], "900 K": [752, 554, 358, 176]}}, "conductivity_over_relaxation_time_1e18_per_ohm_m_s": {"300 K": [0.035, 0.34, 3.0, 19], "600 K": [0.021, 0.21, 2.0, 15], "900 K": [0.013, 0.13, 1.3, 11]}, "conductivity_over_relaxation_time_by_axis_1e18_per_ohm_m_s": {"a": {"300 K": [0.0064, 0.064, 0.63, 6.5], "600 K": [0.0065, 0.065, 0.65, 6.7], "900 K": [0.0062, 0.062, 0.62, 6.1]}, "c": {"300 K": [0.091, 0.89, 7.7, 44], "600 K": [0.049, 0.49, 4.6, 31], "900 K": [0.027, 0.27, 2.6, 20]}}, "fermi_level_below_the_valence_band_top_eV": {"300 K": [-0.1, -0.04, 0.03, 0.14], "600 K": [-0.29, -0.17, -0.04, 0.1], "900 K": [-0.51, -0.34, -0.16, 0.04]}, "conductivity_mass_in_electron_masses": {"300 K": [0.82, 0.83, 0.94, 1.5], "600 K": [1.4, 1.4, 1.4, 1.9], "900 K": [2.2, 2.2, 2.2, 2.6]}, "seebeck_mass_in_electron_masses": {"300 K": [1.6, 1.6, 1.7, 3.1], "600 K": [2.4, 2.4, 2.5, 3.3], "900 K": [3.3, 3.3, 3.4, 3.7]}, "highest_power_factor_over_relaxation_time_1e10_W_per_m_K2_s": {"300 K": 15, "600 K": 37, "900 K": 51}, "doping_at_that_power_factor_per_cm3": {"300 K": 1e+21, "600 K": 1e+21, "900 K": 1e+21}, "seebeck_coefficient_at_that_power_factor_microvolt_per_K": {"300 K": 89, "600 K": 158, "900 K": 218}, "with_a_coefficient_of_at_least_100_microvolt_per_K": {"highest_power_factor_over_relaxation_time_1e10_W_per_m_K2_s": {"300 K": 12}, "doping_at_that_power_factor_per_cm3": {"300 K": 5e+20}, "seebeck_coefficient_at_that_power_factor_microvolt_per_K": {"300 K": 101}}, "gap_of_these_bands_eV": 2.31}, "ground_state": {"method": "r²SCAN", "program": "dft", "energy_above_hull_meV_per_atom": 56, "magnetic_order": "none"}, "notes_on_the_results": {"notes": ["The bands are r²SCAN's, corrected by a fit to HSE06's own levels at 44 k-points. Near the edges the fit misses a point that is left out of it by about 3 meV, on average.", "The bands have a gap of 2.31 eV, against a gap of 1.82 eV in r²SCAN with spin–orbit coupling.", "Within 0.3 eV of their top, the valence bands have maxima at Γ (one valley).", "The highest power factor is sought among the dopings of 10¹⁷ to 10²¹ per cm³ that give the coefficient the carriers' own sign, and leave the Fermi level within 0.5 eV of the gap. At 300, 600 and 900 K it is still rising at one of those limits. At 300 K its coefficient is under 100 μV/K in size, so the carriers' own conduction of heat would leave a poor thermoelectric.", "The remaining notes are on the crystal's structure and ground state.", "The crystal lies 56 meV per atom above another structure of this formula, one from the Materials Project in space group Ia-3."]}, "run_times": {"this_property": ["r²SCAN+SOC single point with band energies, 3 runs (10 atoms, 108 k-points): from 7 s (bands at 41 k-points) to 19 s (bands at 103 k-points) on 16 vCPUs (Intel Xeon), summing to 35 s.", "r²SCAN+SOC single point with band energies, 2 runs (10 atoms, 108 k-points): 21 s (bands at 3 k-points) and 23 s (bands at 10 k-points) on 4 vCPUs (Intel Xeon).", "Gaussian-process model of a hybrid's correction to the bands, 3 runs: 1 to 2 s each on 4 vCPUs (AMD EPYC), summing to 4 s.", "HSE06+SOC single point with band energies, 2 runs (10 atoms, 50 k-points, light settings): 88 s (bands at 19 k-points) and 89 s (bands at 15 k-points) on 16 vCPUs (Intel Xeon).", "BoltzTraP2, band interpolation and Boltzmann transport (10 atoms, 7 bands, 154 irreducible k-points): 17 s on 4 vCPUs (AMD EPYC).", "BoltzTraP2, band interpolation and search for valleys (10 atoms, 7 bands, 154 irreducible k-points): 12 s on 4 vCPUs (AMD EPYC).", "Together these used 62 vCPU-minutes."]}}